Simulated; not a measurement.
{"formula": "Al2PuCmO6", "space_group": "Cm", "property": "band gap", "method": {"name": "HSE06, without phonons or spin–orbit coupling", "program": "dft", "known_error": "We have no test on such magnets, and in our tests on four magnetic dioxides of actinides HSE06 missed the measured gap by 0.3 eV on average."}, "notes": ["The least direct gap is taken within one spin.", "Spin–orbit coupling, which is left out, splits a partly filled f shell, and may change this gap markedly.", "Coordinates of k are in the reciprocal axes of the conventional cell.", "The remaining notes are on the crystal's structure and ground state.", "Nearly all the compounds of Cm from which the hull is built are copies of like elements' compounds, so a missing competing phase is likelier than usual.", "A partly filled 5f shell has several states in r²SCAN, and a calculation can end in one that is up to 0.1 eV per atom above the lowest, with another gap and another ranking of the magnetic orders.", "r²SCAN puts the filled 5f levels of plutonium too high and the empty ones too low, so the real gap may be much wider than r²SCAN's, as it was by 1.5 to 2 eV in our tests of three dioxides.", "r²SCAN can choose the wrong magnetic order, or give one to a crystal that really has none."], "caution": "The crystal's structure or ground state is in some doubt; see the notes after the results.", "values": {"band_gap_eV": 3.1, "gap_type": "indirect, but nearly direct", "valence_top_at": "Γ", "conduction_bottom_at": "zone-boundary point k = (1, 0, −0.5)", "least_direct_gap_eV": 3.12, "least_direct_gap_at": "Γ", "band_gap_with_spin_orbit_eV": null}, "structure": {"cell": {"a": 7.466, "b": 7.461, "c": 5.306, "beta": 134.39}, "sites": [["Al", "4b", 0, 0.2499, 0], ["Pu", "2a", 0.002, 0, 0.5011], ["Cm", "2a", 0.4962, 0, 0.4983], ["O", "2a", 0.5537, 0, 0.0264], ["O", "2a", 0.9428, 0, 0.9675], ["O", "4b", 0.2519, 0.2088, 1.0034], ["O", "4b", 0.251, 0.2333, 0.5001]], "relaxed_in": "r²SCAN", "starting_structure": "a guess, made by putting other elements into another crystal's structure, with its cell estimated from like compounds, by learned potentials and a fit to DFT's volumes"}, "ground_state": {"method": "r²SCAN", "program": "dft", "energy_above_hull_meV_per_atom": 5, "band_gap_eV": 0.58, "band_gap_with_spin_orbit_eV": 0.54, "magnetic_order": "ferrimagnetic"}, "notes_on_the_results": {"notes": ["Both edges belong to the minority spin.", "HSE06 with spin–orbit coupling isn't set up here for magnets. The change that the coupling makes in r²SCAN would leave a gap of 3.06 eV, but what it does to this partly filled shell there needn't hold in HSE06.", "The remaining notes are on the crystal's structure and ground state.", "The ground state's moments on plutonium are the spins alone, without the orbital moments that spin–orbit coupling brings. The real moments on plutonium, and their order, may be quite different, or they may vanish."]}, "run_times": {"this_property": ["HSE06 single point with band energies, 2 runs (10 atoms, 4×4×4 k-mesh, bands at 1 k-point, spin-polarised): 68 to 75 s each on 16 vCPUs (Intel Xeon).", "PBEsol+U single point, 2 runs (10 atoms, 3×3×3 k-mesh, spin-polarised): 12 to 16 s each on 4 vCPUs (Intel Xeon).", "PBEsol+U search for the lowest filling of the orbitals (10 atoms, 3×3×3 k-mesh, spin-polarised, light settings): 44 s on 4 vCPUs (Intel Xeon).", "Together these used 43 vCPU-minutes."]}}